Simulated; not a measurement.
{"formula": "BaFe2Se3", "space_group": "Pmc2_1", "property": "relaxed structure and ground state", "method": {"name": "PBE0", "program": "dft", "in_general": "The crystal is relaxed with density functional theory in a plane-wave PAW code, using PBE0, a hybrid functional with a quarter of exact exchange, with spin. DFT starts from a learned potential's guess (PET-MAD or PET-OMat) where that lies near the starting structure, and from the starting structure too where the guess goes far. A few collinear magnetic orders are tried wherever a moment survives, and the relaxation keeps the starting symmetry unless such an order lowers it. All this is at 0 K, for perfectly ordered crystals, without zero-point energy, spin–orbit coupling, a Hubbard U or long-range dispersion forces. Here r²SCAN relaxes each crystal first and searches its magnetic orders. PBE0 then relaxes it again on a coarser k-mesh, and its energy is corrected to the usual mesh by the change that r²SCAN shows between the two. In HSE06, where we tested it, that leaves an error of about 2 meV per atom in an insulator, and up to 20 in a metal. Where both functionals give a crystal no moments and a gap of over 0.15 eV, and r²SCAN shows that the coarser mesh displaces its structure, that is corrected in the same way."}, "values": {"volume_Å3_per_atom": 25.99, "density_g_per_cm3": 5.17, "formation_energy_eV_per_atom": -1.184, "band_gap_eV": 2.68, "least_direct_gap_eV": 2.72, "magnetic_order": "antiferromagnetic", "net_spin_moment_μB_per_formula_unit": 0.0, "largest_atomic_spin_moment_μB": 3.41}, "structure": {"cell": {"a": 5.434, "b": 9.259, "c": 12.4}, "sites": [["Ba", "2a", 0, 0.2216, 0], ["Ba", "2b", 0.5, 0.2683, 0.3623], ["Fe", "4c", 0.2659, 0.1139, 0.6766], ["Fe", "4c", 0.2671, 0.3995, 0.6993], ["Se", "2a", 0, 0.0631, 0.2682], ["Se", "2a", 0, 0.2754, 0.5687], ["Se", "2a", 0, 0.4884, 0.3348], ["Se", "2b", 0.5, 0.0039, 0.0369], ["Se", "2b", 0.5, 0.2361, 0.8252], ["Se", "2b", 0.5, 0.4162, 0.1054]], "relaxed_in": "PBE0", "starting_structure": "a measured one from the Crystallography Open Database", "before_relaxation": {"space_group": "Pnma", "cell": {"a": 12, "b": 5.471, "c": 9.216}, "sites": [["Ba", "4c", 0.1841, 0.25, 0.0106], ["Fe", "8d", 0.0053, 0.0007, 0.3546], ["Se", "4c", 0.1273, 0.25, 0.5071], ["Se", "4c", 0.3569, 0.25, 0.7305], ["Se", "4c", 0.3981, 0.25, 0.3174]]}}, "measured": ["The calculation began from the structure of COD 1504313 (Caron et al., Physical Review B, 2011, doi:10.1103/PhysRevB.84.180409)."], "notes_on_the_results": {"notes": ["Relaxed BaFe₂Se₃: space group Pmc2_1, 24 atoms in the primitive cell, 25.99 Å³ per atom, 5.17 g/cm³", "The crystal began in space group Pnma with 24 atoms in the primitive cell, and lost some of that symmetry.", "Neighbours: Ba1 has 9 Se at 3.38 to 3.90 Å [2 more Se at 4.68 to 4.73 Å]. Ba2 has 9 Se (8 at 3.32 to 3.73 and 1 at 4.20 Å) and 2 Fe at 3.89 Å [3 more Se at 4.61 to 4.72 Å]. Fe1 and Fe2 have 4 Se at 2.41 to 2.52 Å and 3 Fe at 2.53 to 2.90 Å [FeSe₄ tetrahedron, angles 97 to 118°]. Se1 has 2 Fe at 2.46 Å (72° apart) and 4 Ba (2 at 3.51, 1 at 3.64 and 1 at 3.90 Å). Se2 has 4 Fe (2 at 2.46 and 2 at 2.47 Å) and 2 Ba at 3.73 Å. Se3 and Se4 have 2 Fe at 2.41 to 2.45 Å (64 to 73° apart) and 3 Ba at 3.32 to 3.41 Å. Se5 has 4 Fe (2 at 2.51 and 2 at 2.52 Å) and 2 Ba at 3.48 Å. Se6 has 2 Fe at 2.42 Å (63° apart) and 4 Ba (1 at 3.47, 2 at 3.51 and 1 at 4.20 Å).", "Formation energy: −1.184 eV per atom, from bcc Ba (space group Im-3m), ferromagnetic bcc Fe (space group Im-3m) and trigonal Se (space group P3_121).", "Magnetism: antiferromagnetic, with no net moment. Spins are parallel out to 2.66 Å, and opposed in all of the Fe1–Fe1 pairs at 2.89 Å and in all of the Fe2–Fe2 pairs at 2.90 Å. The moments within atomic spheres, whose radii are about 0.4 of each atom's shortest bond and so grow with it, are Fe2 ±3.41, Fe1 ±3.41, Se5 ±0.14, Se4 ±0.11, Se6 ±0.12 μB. r²SCAN searched the magnetic orders from 38 collinear starts, and its best with opposed spins was then relaxed in PBE0, as were parallel spins. In PBE0 it lies 17.9 meV per Fe below them. In r²SCAN itself, the best order with opposed spins lies 174 meV per Fe below parallel spins. The parallel state has little or no gap there.", "r²SCAN had relaxed the crystal to 25.43 Å³ per atom.", "Band gap (PBE0): 2.68 eV, indirect. The least direct gap is 2.72 eV. That is in the zone of the magnetic cell, which is twice as large as the crystal's primitive cell and folds its bands. On this structure r²SCAN's gap is 1.10 eV, and direct."]}, "run_times": {"this_calculation": ["r²SCAN single point, 37 runs: from 35 s (24 atoms, 60 k-points, light settings) to 10 min (24 atoms, 60 k-points, spin-polarised, light settings) on 4 vCPUs, summing to 2.0 h.", "r²SCAN single point, 12 runs (spin-polarised): from 24 s (24 atoms, 60 k-points, light settings) to 5.0 min (48 atoms, 32 k-points) on 16 vCPUs, summing to 18 min.", "r²SCAN single point, 5 runs (spin-polarised): from 4 s (24 atoms, 144 k-points) to 7 s (24 atoms, 60 k-points, light settings) on one H100 GPU, summing to 27 s.", "r²SCAN relaxation, 8 runs (spin-polarised): from 62 s (48 atoms, 16 k-points, 7 steps) to 3.3 min (48 atoms, 36 k-points, 6 steps) on 16 vCPUs, summing to 16 min.", "r²SCAN relaxation (48 atoms, 36 k-points, spin-polarised, 5 steps): 11 s on one H100 GPU.", "r²SCAN single point (24 atoms, 60 k-points, spin-polarised, light settings): 7.1 min on 16 vCPUs (AMD EPYC).", "PBE0 single point, 3 runs (48 atoms, spin-polarised): from 60 s (4 k-points) to 6.8 min (3 k-points) on 32 vCPUs, summing to 10 min.", "PBEsol+U single point (48 atoms, 4 k-points, spin-polarised): 31 s on 16 vCPUs (AMD EPYC).", "PBEsol+U single point (48 atoms, 4 k-points, spin-polarised): 6 s on one H100 GPU.", "PBE0 single point, 2 runs (48 atoms, 3 k-points, spin-polarised): 13 to 30 min each on 32 vCPUs (AMD EPYC).", "PBEsol+U search for the lowest filling of the orbitals (48 atoms, 4 k-points, spin-polarised, light settings): 18 min on 16 vCPUs (AMD EPYC).", "PBEsol+U single point (48 atoms, 4 k-points, spin-polarised): 74 s on 16 vCPUs (Intel Xeon).", "PBE0 relaxation (48 atoms, 3 k-points, spin-polarised, 8 steps): 7.6 min on 32 vCPUs (Intel Xeon).", "PBE0 relaxation (48 atoms, 3 k-points, spin-polarised, 13 steps): 6.2 h on 32 vCPUs (AMD EPYC).", "r²SCAN single point with band energies, 2 runs (48 atoms, 36 k-points, spin-polarised): 85 s (bands at 9 k-points) and 3.5 min (bands at 27 k-points) on 16 vCPUs (AMD EPYC).", "Together these used 256 vCPU-hours and 44 s of an H100."]}}